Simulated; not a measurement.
{"formula": "Y4ScIn5", "space_group": "P4/mmm", "property": "orbital make-up of the electronic states", "method": {"name": "r²SCAN, with Löwdin's projections of the states", "program": "our DFT code", "known_error": "In our tests on 61 crystals, our DFT code and VASP agreed within 0.05 eV on a centre and 1 point on a share nine times in ten, but another choice of orbitals often changes a share by 10 to 60% of itself, and typically moves a centre by 0.1 eV, or by 0.3 for an early metal's d and 0.7 for a metal's p."}, "notes": ["Our DFT code projects the states on free atoms' orbitals, made orthogonal by Löwdin's method, and our own script averages over energy, so counts and shares are approximate.", "A shell's centre is the mean energy of the middle 80% of its filled states, over all its element's atoms, and its marks are the means around their 10% and 90% points. Its count includes its share of the bonds, so a formally empty shell has one too.", "Energies are from the Fermi level, and states are counted down to −17 eV. A shell may have gaps between its marks, so its centre is a mean and needn't be a level. Weight in a distant band can pull a mark far out, and the centre too.", "Densities of states are of both spins, and are converged to about 5%, except beside narrow peaks and in dips. Those at the Fermi level are averaged over about 0.1 eV, so beside a steep edge they take in its tail.", "The rest of the states lies in shells that aren't named, such as most elements' outer s, or in no orbital, as between the atoms. Most metals' empty p shells aren't projected on, so their neighbours' counts and shares take in part of that weight.", "The d shells of Y and Sc are wide enough to take in part of the neighbours' states, so their weight in the filled states and at the Fermi level can be too high.", "These states are calculated without spin–orbit coupling, which would split In 5p."], "caution": "The crystal's structure or ground state is in some doubt; see the notes after the results.", "values": {"filled_shells": {"Y 4d": {"electrons_per_atom": 2.1, "centre_eV": -2.02, "lower_mark_eV": -5.7, "upper_mark_eV": -0.3}, "Sc 3d": {"electrons_per_atom": 1.9, "centre_eV": -1.74, "lower_mark_eV": -5.2, "upper_mark_eV": -0.3}, "In 5s": {"electrons_per_atom": 1.2, "centre_eV": -5.99, "lower_mark_eV": -7.6, "upper_mark_eV": -3.2}, "In 5p": {"electrons_per_atom": 2.2, "centre_eV": -2.38, "lower_mark_eV": -5.6, "upper_mark_eV": -0.8}}, "states_at_the_fermi_level_per_eV_per_atom": 0.47, "mean_states_per_eV_per_atom_in_ranges_from_the_fermi_level": {"−1.5 to 0 eV": 0.54, "−0.3 to 0 eV": 0.49, "0 to 0.3 eV": 0.5, "0 to 1.5 eV": 1.05}, "shares_at_the_fermi_level_percent": {"Y 4d": 54, "In 5p": 17, "Sc 3d": 16, "In 5s": 5, "the rest": 7}, "states_at_the_fermi_level_per_eV_per_atom_of_its_element": {"Y 4d": 0.64, "Sc 3d": 0.77, "In 5s": 0.052, "In 5p": 0.16}}, "structure": {"cell": {"a": 3.673, "c": 18.993}, "sites": [["Y", "2g", 0, 0, 0.1906], ["Y", "2g", 0, 0, 0.3966], ["Sc", "1a", 0, 0, 0], ["In", "1d", 0.5, 0.5, 0.5], ["In", "2h", 0.5, 0.5, 0.0876], ["In", "2h", 0.5, 0.5, 0.2932]], "relaxed_in": "r²SCAN", "starting_structure": "a calculated one from the Alexandria database"}, "ground_state": {"method": "r²SCAN", "program": "our DFT code", "energy_above_hull_meV_per_atom": 24, "magnetic_order": "none"}, "notes_on_the_results": {"notes": ["Within 1.5 eV of the Fermi level the density of states, per eV and atom and averaged over about 0.1 eV, is highest (1.61) at +0.70 eV. Within 1.5 eV of the Fermi level it is lowest (0.47) at +0.10 eV.", "The remaining notes are on the crystal's structure and ground state.", "Started from a learned potential's guess instead, DFT relaxes the crystal into another form, with space group P4/mmm and 25.51 Å³ per atom, which is 8 meV per atom lower, and which the energy above the hull doesn't count."]}, "run_times": {"this_property": ["Our DFT code, r²SCAN single point with density of states (10 atoms, 300 k-points, 1,296-point k-mesh for the density of states): 23 s on 16 vCPUs (AMD EPYC)."]}}